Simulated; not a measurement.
{"formula": "YAlSe3", "space_group": "Cmc2_1", "property": "phonon spectrum", "method": {"name": "harmonic phonons by finite displacements in r²SCAN+rVV10", "program": "The DFT code for the forces and phonopy 4.13 for the dynamical matrices, with our own scripts for the force constants, their interpolation and the sums", "known_error": "In our tests of r²SCAN on insulators without moments, the highest optical frequency at Γ, without any longitudinal shift, was typically 1.3% from the measured one (91 crystals) and the entropy at 298 K 1.2% (62), with nine in ten within about 6 and 4%, but one soft polar mode was 30% too low. Those tests had phonopy's usual interpolation, and not this one, which hasn't been tested against measurement. It's least sure for the softest sound waves, which it can make too stiff or too soft, and so for the displacements, above all in layers, chains or molecules."}, "notes": ["The force constants are from frozen waves at 6 distinct wavevectors, on a superlattice that is at least 7 Å across.", "The LO–TO splitting is from Born charges and ε∞ found by perturbation theory with r²SCAN.", "The optical frequencies at Γ are without the shift of the longitudinal modes.", "The sums over the modes are given whether or not the crystal survives to each temperature, and leave out anharmonicity and thermal expansion.", "An instability between the calculated wavevectors could be missed, as could a weak one to a uniform strain.", "The Debye temperature is that of a Debye spectrum with the same mean frequency, and can lie far from the usual one, which rests on the sound waves.", "Wavevectors q are in the reciprocal axes of the conventional cell. After ≡ comes the shortest equivalent one.", "The remaining notes are on the crystal's structure and ground state.", "The gap in r²SCAN+rVV10 is typically 20 to 30% too narrow, by our tests."], "caution": "Some of these results are doubtful; see the notes after them.", "values": {"has_imaginary_modes": false, "highest_frequency_cm-1": 426, "optical_frequencies_at_gamma_cm-1": [31, 47, 65, 77, 85, 88, 92, 103, 103, 122, 125, 139, 167, 170, 171, 172, 174, 195, 196, 223, 224, 292, 292, 326, 339, 392, 401], "highest_longitudinal_frequency_at_gamma_cm-1": 426, "frequencies_at_zone_boundary_cm-1": {"q = (1, 0, 0) ≡ (0, 1, 0)": [12, 19, 25, 33, 45, 69, 75, 79, 90, 90, 102, 103, 122, 125, 141, 167, 170, 171, 173, 177, 195, 198, 225, 229, 292, 292, 340, 345, 396, 397], "q = (0, 0, 1/2)": [42, 42, 45, 45, 60, 60, 78, 78, 79, 79, 125, 125, 128, 128, 142, 142, 164, 164, 171, 171, 205, 205, 230, 230, 291, 291, 333, 333, 421, 421], "q = (1, 0, 1/2) ≡ (0, 1, 1/2)": [45, 45, 46, 46, 59, 59, 78, 78, 79, 79, 124, 124, 128, 128, 143, 143, 164, 164, 171, 171, 205, 205, 229, 229, 291, 291, 334, 334, 419, 419], "q = (1/2, 1/2, 1/2)": [57, 57, 65, 65, 76, 76, 96, 96, 112, 112, 125, 125, 139, 139, 167, 167, 170, 170, 185, 185, 194, 194, 225, 225, 294, 294, 347, 347, 389, 389], "q = (1/2, 1/2, 0)": [58, 59, 65, 69, 81, 82, 101, 104, 115, 117, 128, 130, 141, 141, 159, 160, 171, 171, 182, 183, 199, 199, 222, 223, 300, 302, 337, 345, 379, 381]}, "dispersion_cm-1": {"(ζ, 0, 0)": {"ζ = 0": [0, 0, 0, 31, 47, 65, 77, 85, 88, 92, 103, 103, 124, 125, 139, 167, 171, 173, 174, 195, 196, 202, 223, 224, 292, 326, 337, 339, 392, 401], "ζ = 1/2*": [59, 59, 65, 69, 81, 81, 101, 104, 115, 117, 128, 130, 141, 142, 159, 159, 171, 171, 183, 183, 199, 200, 222, 223, 300, 302, 337, 345, 379, 381], "ζ = 1": [12, 19, 25, 33, 45, 69, 75, 79, 90, 90, 102, 103, 122, 125, 141, 167, 170, 171, 173, 177, 195, 198, 225, 229, 292, 292, 340, 345, 396, 397]}, "(0, ζ, 0)": {"ζ = 0": [0, 0, 0, 31, 47, 65, 77, 85, 88, 92, 103, 106, 122, 125, 139, 167, 170, 171, 173, 177, 195, 199, 223, 230, 292, 292, 339, 346, 392, 401], "ζ = 1/2*": [9, 12, 22, 29, 46, 67, 75, 83, 88, 91, 102, 105, 122, 125, 140, 167, 170, 171, 173, 177, 195, 198, 224, 229, 292, 292, 340, 346, 393, 400], "ζ = 1": [12, 19, 25, 33, 45, 69, 75, 79, 90, 90, 102, 103, 122, 125, 141, 167, 170, 171, 173, 177, 195, 198, 225, 229, 292, 292, 340, 345, 396, 397]}, "(0, 0, ζ)": {"ζ = 0": [0, 0, 0, 31, 47, 65, 78, 85, 88, 92, 103, 104, 122, 125, 142, 170, 171, 173, 174, 175, 196, 207, 224, 241, 292, 292, 326, 340, 401, 426], "ζ = 1/4*": [23, 29, 39, 43, 50, 61, 80, 84, 86, 87, 96, 118, 125, 126, 144, 158, 170, 171, 171, 173, 198, 206, 225, 238, 291, 291, 328, 338, 410, 425], "ζ = 1/2": [42, 42, 45, 45, 60, 60, 78, 78, 79, 79, 125, 125, 128, 128, 142, 142, 164, 164, 171, 171, 205, 205, 230, 230, 291, 291, 333, 333, 421, 421]}}, "density_of_states": {"bin_width_cm-1": 25, "percent_of_modes": [1, 4, 12, 12, 9, 11, 11, 10, 8, 1, 0, 2, 5, 6, 0, 4, 2]}, "mean_frequency_cm-1": 172, "mean_frequency_by_element_cm-1": {"Y": 144, "Al": 301, "Se": 139}, "debye_temperature_of_the_mean_frequency_K": 330, "widest_gap_cm-1": 50, "branch_groups": [{"branches": 22, "range_cm-1": [0, 207], "kinetic_energy_percent": {"Se": 72, "Y": 23}}, {"branches": 2, "range_cm-1": [214, 241], "kinetic_energy_percent": {"Se": 57, "Y": 40}}, {"branches": 4, "range_cm-1": [291, 347], "kinetic_energy_percent": {"Al": 79, "Se": 18}}, {"branches": 2, "range_cm-1": [379, 426], "kinetic_energy_percent": {"Al": 85, "Se": 14}}], "zero_point_energy_meV_per_atom": 32.0, "vibrational_free_energy_meV_per_atom": {"50 K": 31, "100 K": 27, "200 K": 6, "298 K": -26, "600 K": -164, "1000 K": -408}, "vibrational_entropy_J_per_K_mol_atoms": {"50 K": 4.8, "100 K": 13.1, "200 K": 26.2, "298 K": 35.1, "600 K": 51.9, "1000 K": 64.5}, "isochoric_heat_capacity_J_per_K_mol_atoms": {"50 K": 8.3, "100 K": 15.7, "200 K": 21.4, "298 K": 23.2, "600 K": 24.5, "1000 K": 24.8}, "isochoric_specific_heat_at_298_K_J_per_g_K": 0.329, "mean_on_site_force_constant_N_per_m": {"Y": 131, "Al": 161, "Se": 114}, "rms_displacement_along_one_axis_at_298_K_Å": {"Y": 0.108, "Al": 0.111, "Se": 0.113}, "rms_displacement_along_one_axis_at_0_K_Å": {"Y": 0.043, "Al": 0.054, "Se": 0.046}, "rms_displacement_by_axis_at_298_K_Å": {"Y": {"a": 0.092, "b": 0.123, "c": 0.107}, "Al": {"a": 0.1, "b": 0.127, "c": 0.105}, "Se": {"a": 0.104, "b": 0.123, "c": 0.11}}}, "structure": {"cell": {"a": 3.997, "b": 20.787, "c": 6.602}, "sites": [["Y", "4a", 0, 0.1655, 0], ["Al", "4a", 0, 0.3886, 0.0721], ["Se", "4a", 0, 0.061, 0.7125], ["Se", "4a", 0, 0.283, 0.231], ["Se", "4a", 0, 0.3963, 0.718]], "relaxed_in": "r²SCAN+rVV10", "starting_structure": "a calculated one from the Alexandria database"}, "ground_state": {"method": "r²SCAN+rVV10", "program": "dft", "energy_above_hull_meV_per_atom": 24, "magnetic_order": "none"}, "notes_on_the_results": {"notes": ["For the interpolation, each force constant, apart from the dipoles' part, which is summed by Ewald's method, is shared among its pair's periodic images, with weights that fall as the seventh power of their distance, and the shares are then adjusted to meet Born and Huang's conditions of rotational invariance and zero stress. That leaves the modes at the superlattice's own wavevectors as they were calculated.", "The zone's boundary is listed only where a wave doubles the cell. The softest mode there has 67% of its kinetic energy on Se and 26% on Y, and moves the atoms mostly along c.", "The displacements are rough, since they rest on long waves that slide layers, chains or molecules past one another.", "The dispersion's lines are in the reciprocal axes of the conventional cell, and run from Γ up to the wave that doubles the primitive cell. A point with * is interpolated, which is least sure for the lowest branches, and can make a real mode imaginary, or an imaginary one real. At ζ = 0 the longitudinal modes have their shift for that direction. On a superlattice under 10 Å across, a low mode with * can be off by half or more, as one was in our test of HfVGe.", "The remaining notes are on the crystal's structure and ground state.", "The crystal's relaxation began in space group Cm with 10 atoms in the primitive cell, and ended within 0.03 Å of the higher symmetry of space group Cmc2_1."]}, "run_times": {"this_property": ["r²SCAN+rVV10 single point, 81 runs: from 8 s (10 atoms, 128 k-points) to 42 s (20 atoms, 64 k-points) on 16 vCPUs, summing to 29 min.", "r²SCAN DFPT permittivity and Born charges with their ground state (10 atoms, 60 k-points, 512-point k-mesh for the field's response in a reduced basis): 4.3 min on 16 vCPUs (AMD EPYC).", "phonopy, phonon spectrum and thermal properties from given force constants (10 atoms): 2 s on 4 vCPUs (AMD EPYC).", "phonopy, phonon spectrum and thermal properties from given force constants (10 atoms): 13 s on 1 vCPU (Intel Xeon).", "phonopy, phonon density of states from given force constants (10 atoms): 4 s on 1 vCPU (Intel Xeon).", "phonopy, phonon dispersion from given force constants (10 atoms): 1 s on 1 vCPU (Intel Xeon).", "Together these used 9.0 vCPU-hours."]}}